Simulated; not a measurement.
{"formula": "InGeTe", "space_group": "R-3m", "property": "band gap", "method": {"name": "HSE06, without phonons or spin–orbit coupling, but for the values that name the coupling", "program": "dft", "known_error": "In our tests HSE06 closed several narrow gaps, of up to 0.3 eV, and an optical one of 0.75 eV. A zero can also be false where the real crystal has a lower symmetry."}, "notes": ["The calculation keeps the crystal's symmetry, so it could miss a gap that needs orbitals or charges to order, or atoms to pair."], "caution": "The crystal's structure or ground state is in some doubt; see the notes after the results.", "structure": {"cell": {"a": 4.185, "c": 36.903}, "sites": [["In", "6c", 0, 0, 0.2481], ["Ge", "6c", 0, 0, 0.1771], ["Te", "6c", 0, 0, 0.3794]], "relaxed_in": "r²SCAN+rVV10", "starting_structure": "a calculated one from the Alexandria database"}, "values": {"band_gap_eV": 0.0, "band_gap_with_spin_orbit_eV": 0.0}, "ground_state": {"method": "r²SCAN+rVV10", "program": "dft", "energy_above_hull_meV_per_atom": 38, "band_gap_eV": 0.0, "band_gap_with_spin_orbit_eV": 0.0, "magnetic_order": "none"}, "notes_on_the_results": {"notes": ["The bands touch, cross or nearly do, so any gap is under 0.05 eV.", "The band edges aren't followed once the gap has closed, so how far the bands overlap or have crossed is unknown.", "When HSE06 is made self-consistent with spin–orbit coupling, any gap is still under 0.05 eV.", "The remaining notes are on the crystal's structure and ground state.", "The ground state's bands, in r²SCAN+rVV10, touch or overlap only slightly, and that functional can close a real gap."]}, "run_times": {"this_property": ["HSE06 single point with band energies (6 atoms, 100 k-points, bands at 3 k-points): 22 s on 16 vCPUs (AMD EPYC).", "HSE06+SOC single point with band energies (6 atoms, 100 k-points, bands at 2 k-points): 2.8 min on 16 vCPUs (AMD EPYC).", "Together these used 50 vCPU-minutes."]}}